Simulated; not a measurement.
{"formula": "Ni2MnGa", "space_group": "Fm-3m", "property": "the elastic constants, and the bulk, shear and Young's moduli, in a hybrid", "method": {"name": "small strains in a hybrid, starting from the crystal as relaxed in B3LYP", "program": "dft", "run_in": "B3LYP", "in_general": "The crystal is strained slightly along each independent direction, in the hybrid that relaxed it and its own magnetic order. Each cell's atoms are relaxed on a coarse k-mesh, and r²SCAN's change of stress on a fine one corrects for that, except in a magnetic or correlated insulator, or where a strain nearly closes r²SCAN's gap. The moduli are Hill's means at 0 K. The DFT code relaxes the crystal and each strained cell's atoms, and gives the stresses. Our own scripts combine them and fit the constants."}, "caution": "Some of these results are doubtful; see the notes after them.", "values": {"bulk_modulus_in_GPa": null, "shear_modulus_in_GPa": null, "Young's_modulus_in_GPa": null}, "structure": {"cell": {"a": 5.908}, "sites": [["Ni", "8c", 0.25, 0.25, 0.25], ["Mn", "4a", 0, 0, 0], ["Ga", "4b", 0.5, 0.5, 0.5]], "relaxed_in": "B3LYP", "starting_structure": "a calculated one from the Materials Project"}, "notes_on_the_results": {"notes": ["There are no reliable elastic constants in B3LYP. A strained cell lies 11.8 meV per atom lower than it would if its stress were linear in the strain, so the stresses give no reliable elastic constants. That can happen where a strain lets an open shell's orbitals or spins settle into another state, or where the crystal is near an instability.", "A linear fit to the stresses all the same gives, in GPa, C₁₁ = −16.6, C₁₂ = 199, C₄₄ = 99.3 (atoms relaxed under strains of about 2%). By those the crystal would be mechanically unstable. These numbers may be far off, and don't count as results."]}, "run_times": {"this_calculation": ["r²SCAN relaxation in a fixed cell for the elastic constants, 3 runs (4 atoms, 18×18×18 k-mesh, spin-polarised): from 23 s (1 step) to 85 s (3 steps) on 16 vCPUs, summing to 3.1 min.", "B3LYP relaxation in a fixed cell for the elastic constants, 3 runs (4 atoms, 432 k-points, spin-polarised): from 48 s (1 step) to 7.1 min (3 steps) on 16 vCPUs, summing to 10 min.", "r²SCAN single point for the elastic constants, 6 runs (4 atoms, spin-polarised): from 20 s (432 k-points) to 80 s (18×18×18 k-mesh) on 4 vCPUs (AMD EPYC), summing to 5.4 min.", "r²SCAN single point for the elastic constants, 2 runs (4 atoms, 18×18×18 k-mesh, spin-polarised): 52 to 98 s each on 16 vCPUs.", "B3LYP single point for the elastic constants, 2 runs (4 atoms, 9×9×9 k-mesh, spin-polarised): 2.4 to 4.0 min each on 16 vCPUs (AMD EPYC).", "Together these used 6.2 vCPU-hours."]}}